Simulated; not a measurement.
{"formula": "Ge2SeS", "space_group": "Pmc2_1", "property": "point defect", "of": {"defect": "Se vacancy"}, "method": {"name": "r²SCAN+rVV10 supercell at one k-point, searched from several starting structures in PBEsol, corrected for its size, and set against HSE06's band edges", "program": "VASP 6.6.1, with our DFT code for the band edges and the permittivity, and pydefect 0.10.1 for the correction", "known_error": "Seven anion vacancies' levels were 0.6 eV from measured ones on average; formation energies were 0.5 eV off for Schottky and Frenkel pairs, nearly all in halides, and a like calculation of neutral oxygen vacancies was 0.8 eV off."}, "notes": ["Charges from +2 to 0 were calculated, in a supercell of 48 atoms whose images lie 9.7 Å apart. There, at one mean-value k-point, away from Γ, VASP relaxed seven defect structures with PBEsol, and then, with r²SCAN+rVV10, the best at each charge that the defect held. A relaxation stops, often at its first step in the second functional, once it is predicted to gain under 4 meV more in the first or 8 meV in the second, and that gain is counted. One that runs out of steps may have up to 50 meV left. The size correction (after Kumagai and Oba) uses a static permittivity of 17 to 22 by axis.", "The remaining notes are on the crystal's structure and ground state.", "The gap in r²SCAN+rVV10 is typically 20 to 30% too narrow, by our tests."], "caution": "Some of these results are doubtful; see the notes after them.", "structure": {"cell": {"a": 3.703, "b": 4.499, "c": 10.748}, "sites": [["Ge", "2a", 0, 0.1086, 0], ["Ge", "2b", 0.5, 0.3558, 0.2485], ["Se", "2a", 0, 0.2617, 0.7685], ["S", "2b", 0.5, 0.2392, 0.4682]], "relaxed_in": "r²SCAN+rVV10", "starting_structure": "a calculated one from the Materials Project"}, "values": {"host_band_gap_eV": 1.55, "stable_charges": null, "transition_levels": [{"charges": "+2/+1", "above_valence_band_eV": 0.38, "below_conduction_band_eV": 1.17}, {"charges": "+1/0", "above_valence_band_eV": 0.38, "below_conduction_band_eV": 1.17}], "formation_energy_with_fermi_level_at_valence_band_top_eV": {"+2": 0.96, "+1": 1.34, "0": 1.73}, "formation_energy_with_fermi_level_in_mid_gap_eV": 1.73, "growth_for_these_energies": {"favours_the_defect": "most", "chemical_potentials_from_elements_at_0_K_eV": {"Se": -0.48}, "in_equilibrium_with": ["the phases into which the crystal would decompose, in its place", "elemental Ge", "solid GeS₂ from the Materials Project"]}, "unpaired_electrons": {"+2": 0, "+1": 1, "0": 0}, "capture_of_a_carrier": {"charge_before": 1, "captures": "electron", "zero_phonon_line_eV": 1.17, "relaxation_energy_eV": 0.44, "mean_phonon_energy_meV": 11, "huang_rhys_factor": 41.4, "classical_barrier_to_nonradiative_capture_eV": 0.3, "emission_peak_if_radiative_eV": 0.73, "emission_width_at_300_K_eV": 0.36}}, "ground_state": {"method": "r²SCAN+rVV10", "program": "our DFT code", "energy_above_hull_meV_per_atom": 31, "magnetic_order": "none"}, "notes_on_the_results": {"notes": ["Aligned by the mean electrostatic potential, HSE06's valence-band top lies 0.11 eV below r²SCAN+rVV10's, and its conduction-band bottom 0.21 eV above r²SCAN+rVV10's, whose gap is 1.24 eV with the supercell's settings. Unless it is said below, a deep level stays put while those edges move, so its depth changes by that edge's shift.", "At a charge of +2, its 3 nearest Ge (at first 2.54 to 2.58 Å away) move by 0.4 to 0.7 Å outwards. At a charge of +1, with one unpaired electron and 60% of the atoms' spin on two Ge, its 3 nearest Ge (at first 2.54 to 2.58 Å away) move by up to 0.6 Å outwards and 0.3 Å inwards. At a charge of 0, its 3 nearest Ge (at first 2.54 to 2.58 Å away) move by 0.1 to 0.5 Å inwards.", "These energies put the crystal 31 meV per atom above its competing phases of other formulas, so it is taken as level with them, which narrows the chemical potentials' range or fixes them.", "At a charge of +1 the defect can capture an electron from the conduction-band bottom, which frees 1.17 eV. The atoms then move, by 10.5 amu^½ Å in mass-weighted distance, and give 0.44 eV to phonons, so the emission peaks at 0.73 eV. Of that relaxation, 0.06 eV is the correction for the cell's size, mostly for the ions' polarisation beyond it. The motion and its forces are only those within the cell. By the forces that set off that motion, the phonons' mean energy is 11 meV, and so the Huang–Rhys factor is 41. That makes the band 0.16 eV wide at half its height in the cold, and 0.36 eV at 300 K. The two states' parabolas cross 0.30 eV up, which is the classical barrier to capture without light. Any error in HSE06's gap passes into these energies. Stiff modes rule the phonons' mean energy, so the Huang–Rhys factor is a lower bound. In our tests in GaN, this method's emission peaks were 0.15 to 0.9 eV too low.", "No run was made at a negative charge, since the search stops where PBEsol shows no level of the defect's own for more electrons, so such a state isn't ruled out.", "A separate search, for the crystal's doping limits, found this defect lower, with a formation energy at the valence-band top of 2.57 eV at a charge of −1 and 3.67 eV at −2. So which charges are stable isn't settled, nor is any level or energy that this undercuts.", "These numbers aren't settled, and are only for information. The charges that came out stable are +2, +1 and 0.", "The charge +1 is stable by only 0.01 eV, which is within this method's error, so it may not be stable at all."]}, "run_times": {"this_property": ["Our DFT code, r²SCAN single point, 2 runs (8 atoms): 10 s (60 k-points) and 10 s (210 k-points) on 4 vCPUs (Intel Xeon 6975P-C).", "Our DFT code, r²SCAN single point with band energies, 5 runs (8 atoms): from 6 s (60 k-points, bands at 10 k-points) to 17 s (60 k-points, bands at 84 k-points) on 4 vCPUs, summing to 50 s.", "Our DFT code, HSE06 single point with band energies (8 atoms, 96 k-points, bands at 4 k-points): 69 s on 16 vCPUs (AMD EPYC).", "Our DFT code, r²SCAN DFPT Γ-point phonons, permittivity and Born charges with their ground state (8 atoms, 120 k-points, 360-point k-mesh for the density and further k-points of its own for the field's response): 1.8 min on 16 vCPUs (AMD EPYC).", "pydefect, finite-size charge corrections, 7 runs: 2 to 3 s each on 4 vCPUs, summing to 17 s.", "Its runs, timed or not, include those on the perfect crystal, and any on an element, but not those behind its hull of competing phases."]}}